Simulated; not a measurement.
{"formula": "C10H8N2O", "space_group": "P-1", "property": "Bader charges", "method": {"name": "r²SCAN+rVV10, with Bader's analysis of the density", "program": "our DFT code", "known_error": "In our tests on over 100 crystals, our DFT code's and VASP's mean charges of an element differed by 0.01 e in the median, and by about 0.3 e at most, in perchlorates, where our DFT code's match a calculation with all the electrons."}, "notes": ["Sites are numbered by element in the order of the structure's list, and are given only where an element's atoms differ by 0.05 e or more.", "A Bader charge is not an oxidation state: in a salt it's usually smaller, and in an alloy it also counts how the atoms share the space.", "Our own script averages the atoms' charges, and gives any maximum of the density on a bond between two like atoms of a non-metal or metalloid to those atoms.", "The remaining notes are on the crystal's structure and ground state.", "In a crystal of molecules, the gap in r²SCAN+rVV10 was typically 35 to 45% narrower than by G₀W₀ in our tests."], "structure": {"cell": {"a": 6.938, "b": 7.748, "c": 8.792, "alpha": 72.72, "beta": 74.33, "gamma": 68.39}, "sites": [["C", "2i", 0.1315, 0.3765, 0.1852], ["C", "2i", 0.1807, 0.1916, 0.1443], ["C", "2i", 0.2223, 0.16, -0.0067], ["C", "2i", 0.2292, 0.8666, 0.2619], ["C", "2i", 0.234, 0.7292, 0.4192], ["C", "2i", 0.2655, 0.9742, 0.9714], ["C", "2i", 0.2703, 0.8273, 0.114], ["C", "2i", 0.2999, 0.0826, 0.676], ["C", "2i", 0.3041, 0.9363, 0.8171], ["C", "2i", 0.3405, 0.7506, 0.8021], ["H", "2i", 0.0349, 0.5749, 0.7592], ["H", "2i", 0.087, 0.7764, 0.5024], ["H", "2i", 0.1627, 0.4809, 0.0755], ["H", "2i", 0.2246, 0.3617, 0.2732], ["H", "2i", 0.2261, 0.2786, 0.8907], ["H", "2i", 0.2563, 0.5877, 0.4059], ["H", "2i", 0.314, 0.6801, 0.1078], ["H", "2i", 0.3638, 0.7227, 0.4712], ["O", "2i", 0.1796, 0.048, 0.2772], ["N", "2i", 0.2945, 0.2067, 0.5622], ["N", "2i", 0.3681, 0.5952, 0.7963]], "relaxed_in": "r²SCAN+rVV10", "starting_structure": "a measured one from the Crystallography Open Database"}, "values": {"mean_charges_e": {"C": 0.31, "H": 0.09, "O": -1.18, "N": -1.29}, "charges_of_unlike_sites_e": {"C1": -0.02, "C2": 0.48, "C3": 0.04, "C4": 0.46, "C5": 0.0, "C6": 0.02, "C7": 0.05, "C8": 0.92, "C9": 0.21, "C10": 0.92, "H1": 0.08, "H2": 0.07, "H3": 0.06, "H4": 0.09, "H5": 0.11, "H6": 0.08, "H7": 0.11, "H8": 0.09}, "mean_basin_volumes_Å3": {"C": 9.8, "H": 6.0, "O": 14.0, "N": 22.3}}, "ground_state": {"method": "r²SCAN+rVV10", "program": "our DFT code", "energy_above_hull_meV_per_atom": 287, "magnetic_order": "none"}, "notes_on_the_results": {"notes": ["The remaining notes are on the crystal's structure and ground state.", "Its volume ends 8% smaller than in the measured structure from which it began. The calculation leaves out thermal and zero-point expansion."]}, "run_times": {"this_property": ["Our DFT code, r²SCAN+rVV10 single point with Bader charges (42 atoms, 100 k-points): 22 s on 16 vCPUs (AMD EPYC)."]}}